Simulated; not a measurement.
{"what": "The passage of one Au atom through graphene with a divacancy whose 4 rim atoms each carry one H.", "series": ["Metals through graphene with a divacancy whose 4 rim atoms each carry one H (the metal changes)", "Au through openings in graphene (the opening changes)"], "method": "Plane-wave PAW DFT in our DFT code, with a smooth cutoff about 510 eV, Gaussian smearing of 0.05 eV, a dipole correction and a search for lower electronic states at each minimum and top. Structures, and every value that names no other method, are from r²SCAN+rVV10 on a shifted 2×2 k-mesh, at its own lattice constant. The values of HSE06+rVV10, rev-vdW-DF2, RPBE are single points at those structures, and not their own minima or saddles. HSE06's rVV10 has our DFT code's own fitted damping. RPBE has no dispersion. Each value under energies includes the change that r²SCAN+rVV10 gave on a shifted 4×4 k-mesh. The periodic cell is neutral, with one guest, and the sheet free-standing, with no substrate, metal film or field. Energies are static, with no zero-point or thermal terms, and with collinear spin and no spin–orbit coupling.", "search": "The learned potential PET-MAD-S 1.6 proposed the structures: it dropped the atom on up to ten spots of each face (or of one, where they're alike) and put it at 16 random places in the sheet, all within 2.5 Å of the defect's middle, and relaxed 7 ways through, of which 2 had their minima relaxed in DFT. The minima and tops given here were then relaxed in r²SCAN+rVV10, with every atom free and the cell fixed, the tops by a climbing elastic band. The atom was also dropped into the widest channel in r²SCAN+rVV10 itself. The path is the lowest over all those hops, which may be joined through copies by symmetry. Hops that looked far lower than the highest weren't climbed. No path was tried on which the atom stays behind in place of one of the sheet's, so a lower route may exist.", "lab_check": "The barriers are unchecked, as we found no measured one for a metal's passage through a known opening. Against related measurements, mostly on supported sheets or bulk crystals, r²SCAN+rVV10 missed two of our marks. Taking a top under the free atom's energy plus 0.3 eV as passable, it gave 4 of 5 reported outcomes (3 of them inferred with DFT's help), but not the only one that was blocked, Au at bilayer silica. For K on graphene it gave a binding 46% (0.46 eV) stronger, and a height just over 7% lower, than those on graphite, against marks of 25% and 7%. It met our marks on 6 bond lengths in graphene's holes (1.2% off on average; 4 are EXAFS fits of N-doped carbon powders) and on adatoms' sites and magnetism (5 of 6 right, but not Co's site).", "known_errors": "The search can miss a lower path or minimum. A second one, with other random starts and twice the effort, moved 5 of 58 random cases' barriers by over 0.1 eV: one down by 0.4 eV (53%), and four up by 8 to 14%. Another learned potential led DFT to a barrier over 0.1 eV lower in 2 of 27 (by 4 to 5%), and to such a deeper minimum in 1 of 28 (by 7% of its binding). Cells about twice as large moved 10 barriers by 0.05 eV on average (1.5% of their mean, but 45% of the smallest), and their binding energies by up to 7%, though the cases that depend most on the k-mesh weren't among them. In 4 cases VASP, on the same structures, differed by up to 0.02 eV in the barrier (at most 8%) and up to 0.13 eV in the binding energy (29% of that one).", "definitions": "A minimum counts if the guest has pulled none of the sheet's atoms from its place and lies within 3.3 Å of the defect's axis, or else only where no other was found. A landing is the lowest such one that an atom dropped from that side relaxed into, which can lie within the sheet, or at which the proposed paths stopped at over 0.5 Å from the middle on that side, if the way from there has the same top. A barrier is the path's top over that landing, so it leaves out the energy to get away again afterwards. The binding energy is the free atom's and the empty sheet's, less that of the deepest minimum that counts, which needn't lie on the path. A height is over the sheet's middle plane, as that lies about the atom. The solid metal is fcc Au.", "empty_sheet": {"cell": "C70H4", "unstrained_lattice_constant_A": 2.455, "faces_are_alike": true, "widest_straight_channel_radius_to_the_nuclei_A": 1.35, "buckling_A": 1.16, "cell_moment_muB": {"r²SCAN+rVV10": 0.0, "HSE06+rVV10": 0.0, "rev-vdW-DF2": 0.0, "RPBE": 0.0}, "work_function_of_the_upper_face_eV": 4.27, "about": "This is the lowest form that was found from starts near the plain cut. One whose atoms have hopped to other sites could be lower.", "largest_move_as_the_opening_relaxed_A": 1.48}, "free_atom_moment_muB": {"r²SCAN+rVV10": 1.0, "HSE06+rVV10": 1.0, "rev-vdW-DF2": 1.0, "RPBE": 1.0}, "energies": {"barrier_from_above_eV": {"r²SCAN+rVV10": 2.08, "HSE06+rVV10": 2.22, "rev-vdW-DF2": 2.13, "RPBE": 2.38}, "binding_energy_eV": {"r²SCAN+rVV10": 0.94, "HSE06+rVV10": 0.7, "rev-vdW-DF2": 0.86, "RPBE": 0.36}, "top_over_the_free_atom_eV": {"r²SCAN+rVV10": 1.13, "HSE06+rVV10": 1.52, "rev-vdW-DF2": 1.27, "RPBE": 2.02}, "deepest_minimum_over_the_solid_metal_eV": {"r²SCAN+rVV10": 2.87}, "top_over_the_solid_metal_eV": {"r²SCAN+rVV10": 4.95}, "deepest_minimum_over_an_adatom_on_the_perfect_sheet_eV": {"r²SCAN+rVV10": -0.44, "HSE06+rVV10": -0.39, "rev-vdW-DF2": -0.49, "RPBE": -0.57}, "top_over_an_adatom_on_the_perfect_sheet_eV": {"r²SCAN+rVV10": 1.64, "HSE06+rVV10": 1.83, "rev-vdW-DF2": 1.64, "RPBE": 1.81}}, "agreement": {"barrier_from_above": "The 4 functionals span 0.30 eV (14% of r²SCAN+rVV10's value), and agree on the sign.", "binding_energy": "The 4 functionals span 0.58 eV (62% of r²SCAN+rVV10's value), and agree on the sign.", "top_over_the_free_atom": "The 4 functionals span 0.89 eV (79% of r²SCAN+rVV10's value), and agree on the sign."}, "rates": {"about": "log₁₀ of the passages a second of an atom at the upper landing, by Arrhenius's law with an assumed, and not calculated, attempt frequency of 10¹³ per second. It leaves out getting away on the far side, and the atom's leaving by easier ways.", "at_100_C": {"r²SCAN+rVV10": -15.1, "HSE06+rVV10": -17.0, "rev-vdW-DF2": -15.8, "RPBE": -19.1, "spread_in_decades": 4.1}, "at_400_C": {"r²SCAN+rVV10": -2.6, "HSE06+rVV10": -3.6, "rev-vdW-DF2": -2.9, "RPBE": -4.8, "spread_in_decades": 2.2}}, "landing_from_above": {"height_A": 2.5, "nearest_neighbours_A": {"C": [2.12]}, "guest_hirshfeld_moment_muB": 0.39, "guest_bader_charge_e": -0.08, "largest_move_of_a_sheet_atom_A": 0.25, "cell_moment_muB": {"r²SCAN+rVV10": 1.0, "HSE06+rVV10": 1.0, "rev-vdW-DF2": 0.99, "RPBE": 1.0}, "work_function_of_the_upper_face_eV": 4.49}, "top_of_the_path": {"height_A": 1.0, "nearest_neighbours_A": {"C": [2.06, 2.3]}, "guest_hirshfeld_moment_muB": 0.1, "guest_bader_charge_e": 0.25, "largest_move_of_a_sheet_atom_A": 1.8, "cell_moment_muB": {"r²SCAN+rVV10": 1.0, "HSE06+rVV10": 1.0, "rev-vdW-DF2": 0.99, "RPBE": 1.0}, "work_function_of_the_upper_face_eV": 4.09, "energy_of_bending_the_sheet_alone_eV": 3.97}, "path": {"about": "From above to below, in r²SCAN+rVV10, without the finer mesh. Energies count from the landing from above, and the images' include the smearing's entropy.", "steps": [{"minimum_eV": 0.0, "height_A": 2.5, "nearest_neighbours_A": {"C": [2.12]}}, {"hop": "climbed", "top_eV": 0.52, "images_height_A": [2.5, 2.48, 2.46, 2.53, 2.81, 2.47, 2.25, 2.3], "images_eV": [0.0, 0.03, 0.14, 0.36, 0.52, 0.41, 0.29, 0.25], "images_cell_moment_muB": [1.0, 1.0, 1.0, 1.0, 1.0, 1.0, 1.0, 1.0]}, {"minimum_eV": 0.25, "height_A": 2.3, "nearest_neighbours_A": {"C": [2.23]}}, {"hop": "climbed", "top_eV": 2.08, "images_height_A": [2.3, 2.19, 2.03, 1.93, 1.0, 0.24, -0.17], "images_eV": [0.25, 1.32, 1.01, 1.15, 2.08, 1.25, 1.24], "images_cell_moment_muB": [1.0, 1.0, 1.0, 1.0, 1.0, 0.0, 0.0], "its_dips_relaxed": [{"minimum_eV": 0.97, "height_A": 2.09, "nearest_neighbours_A": {"C": [2.03]}}]}, {"minimum_eV": 1.24, "height_A": -0.17, "nearest_neighbours_A": {"C": [2.07, 2.07, 2.11, 2.11]}}, {"hop": "climbed", "top_eV": 2.08, "images_height_A": [-0.17, -1.0, -1.79, -2.09, -1.97, -2.17, -2.3], "images_eV": [1.24, 2.08, 1.31, 0.98, 1.17, 1.01, 0.25], "images_cell_moment_muB": [0.0, 1.0, 1.0, 1.0, 1.0, 1.0, 1.0], "its_dips_relaxed": [{"minimum_eV": 0.97, "height_A": -2.09, "nearest_neighbours_A": {"C": [2.03]}}]}, {"minimum_eV": 0.25, "height_A": -2.3, "nearest_neighbours_A": {"C": [2.23]}}, {"hop": "climbed", "top_eV": 0.52, "images_height_A": [-2.3, -2.26, -2.5, -2.81, -2.48, -2.48, -2.5], "images_eV": [0.25, 0.28, 0.42, 0.52, 0.29, 0.05, 0.0], "images_cell_moment_muB": [1.0, 1.0, 1.0, 1.0, 1.0, 1.0, 1.0]}, {"minimum_eV": 0.0, "height_A": -2.5, "nearest_neighbours_A": {"C": [2.12]}}], "crosses_this_far_from_the_axis_A": 0.1}, "structures": {"about": "Cartesian positions in Å, from r²SCAN+rVV10, of the guest and of 24 of the sheet's atoms about its way.", "cell": [[14.728, 0.0, 0.0], [-7.364, 12.755, 0.0], [0.0, 0.0, 14.0]], "empty": ["C -1.83 2.49 0.25", "C -0.61 1.87 0.58", "C 1.84 -3.91 -0.16", "C 0.61 -1.87 -0.58", "C 1.83 -2.49 -0.25", "C 1.92 0.40 0.58", "C 3.07 -0.34 0.25", "C 0.61 2.52 0.52", "C 1.87 1.79 0.52", "C 0.62 3.92 0.30", "C 3.05 -1.76 0.00", "C 3.08 2.50 0.30", "C -4.30 -0.36 -0.16", "C -3.08 -2.50 -0.30", "C -3.07 0.34 -0.25", "C -1.92 -0.40 -0.58", "C -3.05 1.76 0.00", "C -0.62 -3.92 -0.30", "C -1.87 -1.79 -0.52", "C -0.61 -2.52 -0.52", "H -1.04 0.14 -0.86", "H -0.64 0.83 0.86", "H 1.04 -0.14 0.86", "H 0.64 -0.83 -0.86"], "landing_from_above": ["Au -0.87 2.12 2.92", "C -1.85 2.49 0.30", "C -0.64 1.87 0.83", "C 1.84 -3.91 -0.16", "C 0.62 -1.86 -0.56", "C 1.83 -2.49 -0.24", "C 1.92 0.40 0.59", "C 3.06 -0.34 0.24", "C 0.63 2.52 0.58", "C 1.87 1.79 0.51", "C 0.62 3.91 0.34", "C 3.05 -1.76 0.00", "C 3.08 2.50 0.27", "C -4.30 -0.36 -0.16", "C -3.08 -2.49 -0.30", "C -3.06 0.34 -0.24", "C -1.92 -0.40 -0.56", "C -3.04 1.77 -0.01", "C -0.62 -3.92 -0.30", "C -1.87 -1.79 -0.51", "C -0.61 -2.51 -0.51", "H -1.03 0.15 -0.84", "H -0.62 0.80 0.83", "H 1.05 -0.14 0.91", "H 0.64 -0.82 -0.84"], "top_of_the_path": ["Au -0.34 -0.17 0.93", "C -1.86 2.44 0.31", "C -0.65 1.86 1.05", "C 1.83 -3.92 -0.09", "C 0.62 -1.85 -0.52", "C 1.82 -2.50 -0.12", "C 2.01 0.39 0.94", "C 3.08 -0.36 0.34", "C 0.67 2.51 0.69", "C 1.89 1.81 0.65", "C 0.63 3.89 0.42", "C 3.05 -1.77 0.11", "C 3.09 2.49 0.30", "C -4.31 -0.38 -0.29", "C -3.09 -2.52 -0.45", "C -3.09 0.32 -0.36", "C -1.93 -0.39 -0.72", "C -3.03 1.74 -0.08", "C -0.63 -3.93 -0.35", "C -1.89 -1.82 -0.68", "C -0.63 -2.53 -0.57", "H -1.17 0.15 -1.29", "H -0.86 2.11 2.11", "H 1.68 0.00 1.91", "H 0.74 -0.90 -1.02"]}, "run_times": ["relaxation with r²SCAN+rVV10 in our DFT code (2 atoms): 4 s on 8 vCPUs (AMD EPYC).", "starting structures, relaxed by the learned potential PET-MAD-S 1.6 (74 atoms): 76 s on 4 vCPUs (AMD EPYC).", "r²SCAN+rVV10 relaxations in our DFT code, with searches for lower electronic states, 21 runs (74 to 75 atoms): 94 to 383 s each on 16 vCPUs (AMD EPYC, Intel Xeon).", "a search for resting places and paths, by the learned potential PET-MAD-S 1.6 (75 atoms): 856 s on 8 vCPUs (Intel Xeon).", "r²SCAN+rVV10 climbing elastic band in our DFT code, with a search for lower electronic states at its top, 7 runs (75 atoms): 910 to 2,104 s each on 16 vCPUs (AMD EPYC, Intel Xeon).", "single points in our DFT code, with searches for lower electronic states, by r²SCAN+rVV10, rev-vdW-DF2, RPBE, 4 runs (1 to 75 atoms): 49 to 505 s each on 16 vCPUs (AMD EPYC).", "HSE06+rVV10 single point in our DFT code, started from r²SCAN+rVV10's, with searches for lower electronic states, 4 runs (1 to 75 atoms): 19 to 51 s each on one H200.", "single points in our DFT code, with searches for lower electronic states, by r²SCAN+rVV10 (74 atoms): 111 s on 16 vCPUs (AMD EPYC).", "r²SCAN+rVV10 relaxation of the solid metal in our DFT code (1 atoms): 14 s on 8 vCPUs (AMD EPYC)."]}